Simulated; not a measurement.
{"formula": "SrLu2Se4", "space_group": "Pnma", "property": "relaxed structure and formation energy", "method": {"name": "r²SCAN+rVV10", "program": "dft"}, "notes": ["A learned potential took the relaxation's first steps, and DFT finished it. No distortion of lower symmetry was looked for, except any that an order of spins or orbitals brings, so the crystal may be unstable against one.", "The hull is built from a list of measured and predicted phases of these elements, in the same method. Most of those were relaxed by a learned potential and then loosely by DFT, which in a few left the potential's cell as it was.", "A label such as Lu1 counts that element's sites, in the structure's order.", "The formation energy is relative to fcc Sr (ferromagnetic in r²SCAN+rVV10, unlike the real metal; the moments lower that metal by about 8 meV per Sr atom), hcp Lu (ferromagnetic in r²SCAN+rVV10, unlike the real metal; the moments lower that metal by about 25 meV per Lu atom) and trigonal Se.", "The gap in r²SCAN+rVV10 is typically 20 to 30% too narrow, by our tests."], "structure": {"cell": {"a": 12.409, "b": 4.047, "c": 14.651}, "sites": [["Sr", "4c", 0.2394, 0.25, 0.1667], ["Lu", "4c", 0.0601, 0.25, 0.3894], ["Lu", "4c", 0.0832, 0.25, 0.9027], ["Se", "4c", 0.0912, 0.25, 0.5762], ["Se", "4c", 0.2957, 0.25, 0.8331], ["Se", "4c", 0.3724, 0.25, 0.5302], ["Se", "4c", 0.4718, 0.25, 0.2844]], "relaxed_in": "r²SCAN+rVV10", "before_relaxation": {"source": "a calculated one from the Materials Project", "space_group": "Pnma", "cell": {"a": 12.454, "b": 4.064, "c": 14.686}, "sites": [["Sr", "4c", 0.24, 0.25, 0.1662], ["Lu", "4c", 0.0603, 0.25, 0.3889], ["Lu", "4c", 0.0829, 0.25, 0.9023], ["Se", "4c", 0.0895, 0.25, 0.5757], ["Se", "4c", 0.2957, 0.25, 0.8332], ["Se", "4c", 0.3733, 0.25, 0.5293], ["Se", "4c", 0.4719, 0.25, 0.2848]]}}, "values": {"formation_energy_eV_per_atom": -2.214, "energy_above_hull_meV_per_atom": 0, "cohesive_energy_eV_per_atom": 5.35, "band_gap_eV": 1.72, "gap_is_direct": true, "least_direct_gap_eV": 1.72, "density_g_per_cm3": 6.8, "volume_Å3_per_atom": 26.28, "magnetic_order": "none", "dimensions_of_bonding": 3, "is_polar": false, "nearest_neighbours_Å": {"Lu–Se": 2.75, "Sr–Se": 3.17}, "neighbours": {"Sr": "8 Se at 3.17 to 3.40 Å", "Lu1 and Lu2": "6 Se at 2.75 to 2.83 Å [LuSe₆ octahedron, angles 84 to 102°]", "Se1 and Se3": "3 Lu at 2.76 to 2.81 Å and 2 Sr at 3.17 to 3.20 Å", "Se2": "3 Lu (2 at 2.82 and 1 at 2.83 Å) and 2 Sr at 3.20 Å", "Se4": "3 Lu (2 at 2.75 and 1 at 2.77 Å) and 2 Sr at 3.36 and 3.40 Å"}, "shortest_distances_of_other_pairs_Å": {"Sr–Lu": 3.95}, "lowest_mixture_of_other_formulas": [{"formula": "Lu2Se3", "space_group": "Fddd", "share_of_atoms": 0.714, "formation_energy_eV_per_atom": -2.095, "structure_is_from": "the Materials Project"}, {"formula": "SrSe", "space_group": "Fm-3m", "share_of_atoms": 0.286, "formation_energy_eV_per_atom": -2.388, "structure_is_from": "the Materials Project"}], "energy_above_that_mixture_meV_per_atom": -36}, "measured": ["Measured: density 6.74 g/cm³ (CaFe2O4 type, X-ray density)."], "notes_on_the_results": {"notes": ["Through its 8 Se, Sr shares faces with 2 Sr and 2 Lu, edges with 5 Lu, and corners with 2 Sr and 8 Lu. Through its 6 Se, Lu1 shares faces with 2 Sr, edges with 4 Lu, and corners with 6 Sr and 4 Lu (Lu–Se–Lu 119 to 133°). Through its 6 Se, Lu2 shares edges with 5 Sr and 4 Lu, and corners with 2 Sr and 4 Lu (Lu–Se–Lu 119 to 133°).", "Learned potentials relaxed some other structures of this formula and put them higher, and DFT didn't calculate them. The nearest are in space groups I4_1/amd and Fd-3m, and are estimated to lie about 95 and 125 meV per atom higher.", "The relaxed crystal is itself among the listed phases, one from the Materials Project, and the Materials Project or the COD lists a sample in its space group.", "No moments survive from a start with parallel spins.", "The band gap is direct, at Γ."], "on_the_method": {"known_error": "On compounds with a large volume per atom in our tests, it missed measured formation enthalpies by 0.06 eV per atom and volumes by 1.7% on average. Its competing phases and elements may have used any of our builds. Put on one zero, their energies agreed within 0.13 meV per atom in nine of ten, but about one magnetic run in fifty ended in another state."}}, "run_times": {"relaxation_and_ground_state": ["r²SCAN+rVV10 single point, 2 runs (28 atoms): 14 s (12 k-points, spin-polarised) and 18 s (81 k-points) on 16 vCPUs (AMD EPYC).", "r²SCAN+rVV10 relaxation (28 atoms, 12 k-points, 5 steps): 19 s on 16 vCPUs (AMD EPYC).", "r²SCAN+rVV10 single point with band energies, 2 runs (28 atoms, 12 k-points): 17 s (bands at 4 k-points) and 32 s (bands at 45 k-points) on 16 vCPUs (AMD EPYC).", "Together these used 27 vCPU-minutes."]}}